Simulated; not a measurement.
{"formula": "CsPaSb2", "space_group": "R-3m", "property": "band gap", "method": {"name": "HSE06, without phonons or spin–orbit coupling, but for the values that name the coupling", "program": "dft", "known_error": "In our three tests on gaps that end in an empty f level, HSE06 without spin–orbit coupling lay 0 to 1.1 eV above the measured optical gap."}, "notes": ["HSE06's band edges were sought on its k-mesh, at points where the ground state's bands lie at or near their edges, and where its own levels pointed to a narrower gap. So a place that symmetry doesn't fix is usually taken from those bands, and is only rough.", "The change that spin–orbit coupling makes to the gap is from HSE06 made self-consistent with it.", "Coordinates of k are in the reciprocal axes of the conventional cell.", "The remaining notes are on the crystal's structure and ground state.", "Few compounds of Pa have been made, so a missing competing phase is likelier than usual."], "values": {"band_gap_eV": 1.41, "gap_type": "indirect", "valence_top_at": "Γ", "conduction_bottom_at": "near k = (0.4, 0, 1)", "least_direct_gap_eV": 1.56, "least_direct_gap_at": "near k = (0.25, 0.07, 1)", "band_gap_with_spin_orbit_eV": 1.12, "least_direct_gap_with_spin_orbit_eV": 1.47}, "structure": {"cell": {"a": 4.541, "c": 26.431}, "sites": [["Cs", "3a", 0, 0, 0], ["Pa", "3b", 0, 0, 0.5], ["Sb", "6c", 0, 0, 0.2266]], "relaxed_in": "r²SCAN+rVV10", "starting_structure": "a calculated one from the Alexandria database"}, "ground_state": {"method": "r²SCAN+rVV10", "program": "dft", "energy_above_hull_meV_per_atom": 32, "band_gap_eV": 0.97, "band_gap_with_spin_orbit_eV": 0.85, "magnetic_order": "none"}, "run_times": {"this_property": ["HSE06 single point with band energies, 2 runs (4 atoms): 13 s (32 k-points, bands at 3 k-points) and 68 s (100 k-points, bands at 5 k-points) on 16 vCPUs.", "HSE06+SOC single point with band energies (4 atoms, 32 k-points, bands at 3 k-points): 51 s on 16 vCPUs (AMD EPYC).", "Together these used 35 vCPU-minutes."]}}